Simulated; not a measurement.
{"property": "capture of carriers at a defect's level", "host": "rutile TiO₂", "formula": "TiO2", "space_group": "P4_2/mnm", "defect": "a vacancy of O", "symbol": "v_O", "level": "(+2/+1)", "series": ["Capture at the levels of v_O in rutile TiO₂", "Capture at the (+2/+1) level of v_O in rutile TiO₂, alone and with a neighbouring defect", "Capture at the (+2/+1) level of defects on a site of O in rutile TiO₂", "Capture at the (+2/+1) level of a vacancy on an anion's site, in several hosts"], "method": "Every value is calculated by DFT, and not measured, in our plane-wave PAW DFT code. Each is under its method's name: the screened hybrid HSE06; DD-r²SCAN, which is r²SCAN with a share of 1/ε∞ = 0.143 of unscreened exact exchange; the middle-range hybrid HISS; or plain r²SCAN, whose gap is too narrow. The cell has 144 sites, on r²SCAN's lattice, with one mean-value k-point and smooth cutoffs centred on 510 eV (HSE06 and HISS) and 540 eV (DD-r²SCAN and r²SCAN). Each charge's start came from a search of many sites, shapes and spins in r²SCAN and HSE06, on an earlier build. HSE06 relaxed those starts. To find two states that a downhill path joins, one charge's structure is then given the other charge and relaxed. Each method relaxed both states at those spins, and followed each along the line through the minima, with closed shells kept unpolarised. Lower electronic states were searched for at both minima's structures, and not at the other points. The points take a looser SCF tolerance than the default, which moved a test's energy by under 0.2 meV. Where the carrier leaves its orbital on the defect, the difference of the two curves is extended as a straight line. Levels have Kumagai and Oba's correction (Phys. Rev. B 89, 195205), and count from that method's own band edges. The ions beyond the cell are added, as a second vibration that a point charge displaces, to the relaxation energies, Huang–Rhys factors, light, barriers and cross-sections. Cross-sections follow Alkauskas, Yan and Van de Walle (Phys. Rev. B 90, 075202), on each method's anharmonic curves. All take HSE06's electron–phonon coupling with the bands within 26 meV of the edge, uncorrected for the cell's charge, and a point charge's Sommerfeld factor at HSE06's harmonic mean mass. That analysis is by our own code. There is no spin–orbit coupling, dispersion term, vibrational entropy or narrowing of the gap by vibrations.", "lab_check": {"result": "This kind missed most of the marks that were set before it was compared with measurements. Only its levels passed. The figures are HSE06's, mostly for Si, Ge and GaN, and no gate oxide or silicon nitride was checked.", "levels": "Passed in HSE06 and DD-r²SCAN, and missed in the other two. 55 of 57 were found, and missed by 0.13 eV on average (10% of the gap), and by up to 0.67. DD-r²SCAN's missed by 0.13, HISS's by 0.18 and r²SCAN's by 0.28. Differences within a host missed by 0.14 eV, which is 90% of their mean size, though those over 0.2 eV had the right sign in 93% of pairs. The only three in oxides (Ga₂O₃ and ZnO) were all about 0.4 eV too shallow (34 to 71% of their depth). HSE06's gaps of GaN and AlN are 8% too narrow, and the other hybrids' 5 to 16% too wide. Oxides' gaps may be further off.", "relaxation_energies": "Missed. 20 were too large by 0.17 eV on average (53% of the measured mean), as an offset and not a factor, and the other hybrids' were larger still. In GaN about 0.07 eV of that comes from how the measured ones are defined. Changes within a host were good to 28%, and those over 0.1 eV had the right sign in 96% of pairs. Ten phonon energies were 37% too low, largely as they leave out the ions beyond the cell.", "light": "Missed. All 16 energies were too low, by 0.45 eV on average (17%; DD-r²SCAN's missed by 12% and HISS's by 11%) and by up to 1.3 in ZnO, though changes over 0.2 eV within a host all had the right sign. Ten widths in GaN were within 11% on average, but their order was unreliable.", "cross_sections": "Missed badly. 30 of 44 got a value. The 16 that release under three times their relaxation energy were off by a median factor of 10, and by up to 10⁵. The other 14 were off by a median factor of about 6,000, and by up to 10¹⁰ or more, nearly all too low, as were all 7 at attractive centres.", "barriers": "Missed. The cross-sections' own had a value for only 11, which missed by 0.02 eV on average, or as much as their size. Of the 16 classical barriers on the curves, 8 were under 0.1 eV, and the rest were 0.12 to 2.3 eV. So a high barrier or a small cross-section here doesn't show that the real capture is slow."}, "known_error": "A random sample, of 69 levels of 25 defects, was repeated in HSE06 in a cell about twice as large, at one k-point. In gaps over 2 eV the levels moved by 0.3% of the gap on average, the relaxation energies by 1.5% of their mean and the barriers by 5% of theirs. In narrower gaps those were 1.3%, 7% and 27%, the last mostly in a few cases. Cross-sections typically moved under twofold, but at worst by over 10⁵ (in Ge). By the later, fuller set of those repeats, about one in nine distances between the minima, and one in seven Huang–Rhys factors, moved by 10% or more. Searching 26 crossings in all coordinates changed their barriers by about 20% of their mean, and lowered 5 by over 0.1 eV. In a small cell, VASP's HSE06 repeated 172 sums of the two relaxation energies to 0.3% of their mean in the wider gaps, and to 0.5% in the narrower. In one more it ended in another electronic state, and was 55% higher. A barrier that rests on an extended curve is rough. Searching 61 defects again, with three times the random moves, found a lower state at 7 of their 183 stable charges (4%).", "definitions": "Q is the mass-weighted distance along the straight line from the higher charge's minimum (x = 0) to the lower's (x = 1). A charge's relaxation energy is its energy at the other's structure above its own minimum. Its phonon energy is from the cell's curvature along Q about that minimum, and its Huang–Rhys factor counts the phonons in its relaxation. A barrier on the curves is the least classical energy at which the two states meet, with the carrier at its band's edge. Tunnelling or a crossing off the line can make a real activation energy far lower, and a repulsive centre's field adds to it. Marcus's is (released − λ)²/4λ, for the mean relaxation energy λ, where the two are within twofold. A capture is inverted if it releases more than the final charge's relaxation energy. Light's energies are vertical ones, between the level and that band's edge. They're given where they lie in the gap and both charges keep the carrier on the defect, and don't show that it glows. A width is at half height, for a Gaussian. It takes one vibration along the line for all those in the cell, and so is narrower than they would give wherever soft and stiff ones both take part. A cross-section is for direct capture by many phonons alone, into one final structure, and is the coefficient over √(3kT/m), with the density-of-states mass. It leaves out capture through excited or hydrogen-like states, other vibrations, Auger capture and light, so a real one can be far larger. The carrier is taken to be in its band, though many oxides trap holes by themselves. A host's atom between the sites, with an empty site beside it, has sometimes just swung aside by about 1 Å, with its bonds whole. A small v is a vacancy.", "notes_with_values_in_HSE06_unless_they_name_another_method": ["This host has a very soft polar vibration, so its values depend more than most on the cell and the lattice.", "In this host HSE06 traps a hole with no defect, about 0.23 eV from its band's edge, and an electron about 0.21 eV from its own. So a defect binds one only by as much as its level is deeper than that."], "band_gap_eV": {"HSE06": 3.42, "DD-r²SCAN": 3.47, "HISS": 4.16, "r²SCAN": 2.22}, "level_above_valence_band_eV": {"HSE06": 3.05, "DD-r²SCAN": 3.1, "HISS": 3.34}, "distance_between_the_minima_u½Å": {"HSE06": 1.84, "DD-r²SCAN": 1.64, "HISS": 1.8}, "longest_move_of_an_atom_Å": {"HSE06": 0.13, "DD-r²SCAN": 0.12, "HISS": 0.12}, "part_of_each_relaxation_energy_from_ions_beyond_the_cell_eV": 0.26, "states": [{"charge": 2, "net_spin_μB": 0, "structure_in_HSE06": "A 3-fold site of O is empty.", "relaxation_energy_eV": {"HSE06": 0.91, "DD-r²SCAN": 0.82, "HISS": 1.11}, "phonon_energy_meV": {"HSE06": 43, "DD-r²SCAN": 44, "HISS": 50}, "Huang_Rhys_factor": {"HSE06": 18.0, "DD-r²SCAN": 16.0, "HISS": 20.0}}, {"charge": 1, "net_spin_μB": 1, "structure_in_HSE06": "A 3-fold site of O is empty.", "relaxation_is_a_rough_one_from_an_extended_curve_in": "HSE06, DD-r²SCAN and HISS", "relaxation_energy_eV": {"HSE06": 0.85, "DD-r²SCAN": 0.75, "HISS": 1.11}, "phonon_energy_meV": {"HSE06": 38, "DD-r²SCAN": 38, "HISS": 47}, "Huang_Rhys_factor": {"HSE06": 18.0, "DD-r²SCAN": 16.0, "HISS": 21.0}}], "electron_capture": {"reaction": "v_O(+2) + e⁻ → v_O(+1)", "centre": "attractive", "energy_released_eV": {"HSE06": 0.37, "DD-r²SCAN": 0.37, "HISS": 0.81}, "barrier_rests_on_an_extended_curve_in": "HSE06, DD-r²SCAN and HISS", "barrier_on_the_curves_eV": {"HSE06": 0.07, "DD-r²SCAN": 0.05, "HISS": 0.02}, "Marcus's_barrier_eV": {"HSE06": 0.07, "DD-r²SCAN": 0.05, "HISS": 0.02}, "absorbed_light_that_frees_the_carrier_eV": {"HSE06": 1.28, "DD-r²SCAN": 1.2, "HISS": 1.92}, "doubts_on_the_cross_section": "An attractive centre often captures much faster through its hydrogen-like states.", "direct_multiphonon_cross_section_at_300_K_cm²": {"HSE06": 3.3e-16, "DD-r²SCAN": 6.5e-16, "HISS": 1.6e-15}, "its_range_among_the_hybrids_in_decades": 0.7, "in_HSE06": {"coupling_eV_per_u½Å": 0.023, "coupling_taken_at": "v_O(+1)", "Sommerfeld_factor_at_300_K": 1.3, "coefficient_at_300_K_cm³_per_s": 4e-09, "cross_section_cm²": {"150 K": 3.2e-16, "450 K": 3.6e-16}, "its_activation_energy_near_300_K_eV": 0.01}}, "hole_capture": {"reaction": "v_O(+1) + h⁺ → v_O(+2)", "centre": "repulsive", "energy_released_eV": {"HSE06": 3.05, "DD-r²SCAN": 3.1, "HISS": 3.34}, "Marcus's_barrier_eV": {"HSE06": 1.33, "DD-r²SCAN": 1.7, "HISS": 1.12}, "emitted_light_eV": {"HSE06": 2.14, "DD-r²SCAN": 2.28, "HISS": 2.23}, "its_width_at_0_K_eV": {"HSE06": 0.52, "DD-r²SCAN": 0.52, "HISS": 0.58}, "doubts_on_the_cross_section": "In HSE06 the capture releases over three times its relaxation energy, where one vibration gives far too little, and other routes usually take over. The coupling along the line is very weak, as it is where symmetry forbids it, so other vibrations, or a band just past the edge, may carry the capture.", "direct_multiphonon_cross_section_at_300_K_cm²": {"HSE06": "under 1e-24", "DD-r²SCAN": "under 1e-24", "HISS": "under 1e-24"}, "in_HSE06": {"coupling_eV_per_u½Å": 0.0001, "coupling_taken_at": "v_O(+1)", "Sommerfeld_factor_at_300_K": 0.79}}, "agreement_between_methods": {"the_level_lies": {"in the gap's upper half": "HSE06, DD-r²SCAN and HISS"}, "the_lower_barrier_on_the_curves_is": {"the electron's": "HSE06, DD-r²SCAN and HISS"}, "the_electron's_capture_is": {"not inverted": "HSE06, DD-r²SCAN and HISS"}, "the_hole's_capture_is": {"inverted": "HSE06, DD-r²SCAN and HISS"}, "range_of_λ_among_the_hybrids_as_percent_of_its_mean": 35}, "atoms_in_HSE06": {"orbital_that_takes_the_carrier": "By Löwdin's projections at x = 0.75 and one k-point, which can make like atoms differ, it has 64% on Ti4 (mostly d), 10% on Ti6 (mostly d) and 6% on Ti2 (mostly d), and 24% on the half of the atoms that is furthest from the defect.", "bonds_and_near_distances_that_change_most_Å_from_+2_to_+1": ["Ti4–O3 1.861 → 2.006", "Ti4–O2 1.850 → 1.989", "Ti6–O5 1.910 → 2.016", "Ti5–O3 2.042 → 1.938", "Ti6–O4 1.915 → 2.013", "Ti6–O3 1.964 → 1.867"], "shortest_distances_between_a_vacancy's_neighbours_Å": ["Ti–Ti 3.35 → 3.35 (2.95 in the perfect crystal)", "Ti–Ti 4.15 → 4.15 (3.57 in the perfect crystal)", "Ti–Ti 4.14 → 4.15 (3.57 in the perfect crystal)"], "columns": "atom | place at x = 0, in Å from the defect's middle | move to x = 1, in Å | moments at x = 0 and 1, in μB | Bader charges likewise", "nearest_atoms": ["Ti1 | -1.06 -1.07 -1.68 | 0.01 0.00 -0.01 | 0.00 0.00 | 2.39 2.38", "Ti2 | -1.07 -1.06 1.67 | 0.00 0.01 0.00 | 0.00 0.06 | 2.39 2.36", "Ti3 | 1.62 1.62 0.00 | 0.01 0.00 -0.01 | 0.00 0.00 | 2.39 2.38", "O1 | -1.66 -1.67 0.00 | 0.01 0.01 -0.01 | 0.00 0.00 | -1.25 -1.25", "Ti4 | -0.91 -0.85 4.57 | 0.02 -0.03 -0.07 | 0.00 0.69 | 2.45 2.18", "O2 | 0.00 0.00 5.93 | 0.04 0.04 0.06 | 0.00 0.02 | -1.21 -1.23", "O3 | -1.78 -1.79 5.92 | -0.04 -0.04 0.08 | 0.00 0.01 | -1.21 -1.22", "Ti5 | -3.26 -3.20 5.91 | 0.03 0.03 -0.02 | 0.00 0.02 | 2.46 2.46", "Ti6 | -0.82 -0.97 7.43 | -0.05 0.05 -0.11 | 0.00 0.09 | 2.45 2.42", "Ti7 | -0.97 -0.83 10.29 | 0.05 -0.03 -0.06 | 0.00 0.01 | 2.45 2.44", "O4 | -1.79 -1.79 8.86 | -0.01 -0.01 0.01 | 0.00 0.00 | -1.21 -1.22", "O5 | -0.01 -0.01 8.86 | 0.01 0.01 0.02 | 0.00 0.00 | -1.21 -1.21"]}, "curves_in_HSE06": {"columns": "x | Q in u½Å | the cell's energy in eV above its own minimum, of v_O(+2) | of v_O(+1). Brackets mark a point that the curve leaves out, as one charge's electrons are changing their state there or before it, and a dash one that wasn't obtained.", "points": ["-1.65 | -3.04 | 2.630 | (2.833)", "-1.26 | -2.32 | 1.427 | (1.665)", "-0.86 | -1.59 | 0.625 | (0.899)", "-0.45 | -0.82 | 0.157 | (0.463)", "0.00 | 0.00 | 0.000 | (0.306)", "0.25 | 0.46 | 0.045 | (0.254)", "0.50 | 0.92 | 0.173 | (0.134)", "0.75 | 1.38 | 0.379 | 0.036", "1.00 | 1.84 | 0.655 | 0.000", "1.50 | 2.77 | 1.412 | 0.155", "1.98 | 3.65 | 2.386 | 0.606", "2.48 | 4.58 | 3.667 | 1.402", "3.01 | 5.56 | 5.310 | 2.600"]}, "host_crystal": {"primitive_cell_Å": ["0.0000 0.0000 2.9532", "4.5962 0.0000 0.0000", "0.0000 4.5962 0.0000"], "supercell_matrix": [[3, 0, 2], [-3, 2, 0], [-3, 0, 2]], "nearest_image_Å": 12.8, "means_over_directions_in_r²SCAN": {"optical_permittivity": 7.0, "static_permittivity": 562.0, "mean_longitudinal_optical_phonon_meV": 95}, "masses_of_one_band_and_valley_in_HSE06": {"electron": {"density_of_states": 0.89, "harmonic_mean": 0.84}, "hole": {"density_of_states": 2.6, "harmonic_mean": 2.6}}}, "notes_on_the_results": {"notes_with_values_in_HSE06_unless_they_name_another_method": ["In r²SCAN a carrier spread over the cell on relaxing, so there are no values."]}, "run_times": ["HSE06 relaxation and search for lower electronic states in our DFT code, 3 runs (143 atoms): 26 to 44 s each on one H200.", "HSE06 in our DFT code: both charges' relaxations, the points of both curves, and the searches for lower electronic states (143 atoms): 179 s on one H200.", "HSE06 relaxation of the perfect supercell, and band edges in the primitive cell, in our DFT code (144 atoms): 18 s on one H200.", "HSE06 electron–phonon couplings with the band edges in our DFT code (143 atoms): 92 s on one H100.", "DD-r²SCAN in our DFT code: both charges' relaxations, the points of both curves, and the searches for lower electronic states (143 atoms): 223 s on one H200.", "DD-r²SCAN relaxation of the perfect supercell, and band edges in the primitive cell, in our DFT code (144 atoms): 30 s on one H200.", "HISS in our DFT code: both charges' relaxations, the points of both curves, and the searches for lower electronic states (143 atoms): 262 s on one H200.", "HISS relaxation of the perfect supercell, and band edges in the primitive cell, in our DFT code (144 atoms): 29 s on one H100.", "r²SCAN in our DFT code: both charges' relaxations, the points of both curves, and the searches for lower electronic states (143 atoms): 544 s on 32 vCPUs (AMD EPYC).", "r²SCAN relaxation of the perfect supercell, and band edges in the primitive cell, in our DFT code (144 atoms): 14 s on 32 vCPUs (AMD EPYC)."]}